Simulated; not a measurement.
{"formula": "SrCr3O(PO4)3", "space_group": "P2_1/m", "property": "effective masses", "method": {"name": "r²SCAN+U without spin–orbit coupling or phonons, as the bare bands' conductivity masses, averaged over each edge's carriers at 300 K", "program": "The DFT code and BoltzTraP2 26.3.1"}, "notes": ["A carrier's mass is the harmonic mean over directions.", "The distance to the next band is the least at one k-point, among the states within 0.1 eV of the edge.", "A density-of-states mass is that of one band with both spins which would hold as many carriers.", "The moments are held in their order, which a real crystal may have lost at 300 K. Another order, even of nearly the same energy, can halve or double a heavy mass.", "Values are capped at 50 mₑ. A heavier mass is only rough, and the interpolation's noise can make it far too light.", "These masses can depend strongly on the U, and with the same U two codes differed by a quarter in one of our tests. Real carriers in such a crystal may hop as small polarons, which are left out.", "Coordinates of k are in the reciprocal axes of the conventional cell.", "The remaining notes are on the crystal's structure and ground state.", "In our tests on oxides, the gap in r²SCAN with a U missed measured ones by 0.5 eV on average, and was about as often too wide as too narrow.", "r²SCAN+U can choose the wrong magnetic order, or give one to a crystal that really has none."], "caution": "Some of these results are doubtful; see the notes after them.", "structure": {"cell": {"a": 7.435, "b": 6.323, "c": 10.377, "beta": 100.77}, "sites": [["Sr", "2e", 0.321, 0.25, 0.795], ["Cr", "2a", 0, 0, 0], ["Cr", "2e", 0.3584, 0.25, 0.1977], ["Cr", "2e", 0.7736, 0.25, 0.4425], ["P", "2e", 0.207, 0.25, 0.4759], ["P", "2e", 0.6868, 0.25, 0.1125], ["P", "2e", 0.7456, 0.25, 0.7648], ["O", "2e", 0.0091, 0.25, 0.4], ["O", "2e", 0.1211, 0.25, 0.0957], ["O", "2e", 0.3396, 0.25, 0.3815], ["O", "2e", 0.4885, 0.25, 0.038], ["O", "2e", 0.6503, 0.25, 0.2566], ["O", "2e", 0.8061, 0.25, 0.633], ["O", "2e", 0.9244, 0.25, 0.8735], ["O", "4f", 0.2085, 0.5507, 0.9105], ["O", "4f", 0.2454, 0.0589, 0.5706], ["O", "4f", 0.3724, 0.5609, 0.2114]], "relaxed_in": "r²SCAN+U (U = 1 eV on Cr)", "starting_structure": "a guess, made by putting other elements into a known structure and scaling its cell"}, "values": {"electron_mass_mₑ": 3.9, "electron_masses_by_direction_mₑ": {"along a": 1.5, "along b": 8.7, "normal to the ab plane": "over 50"}, "electron_density_of_states_mass_mₑ": 4.8, "effective_density_of_conduction_states_at_300_K_per_cm3": 2.6e+20, "conduction_bottom_at": "zone-boundary point k = (0, 0, 0.5)", "distance_to_the_next_conduction_band_of_its_spin_eV": 0.59, "distance_to_the_conduction_bottom_of_the_other_spin_eV": 0.0, "hole_mass_mₑ": 9.9, "hole_masses_by_direction_mₑ": {"along b": 3.3, "at 16° from the normal to the ab plane": "over 50", "at 16° from a": "over 50"}, "hole_density_of_states_mass_mₑ": 7.5, "effective_density_of_valence_states_at_300_K_per_cm3": 5.1e+20, "valence_top_at": "Γ", "distance_to_the_next_valence_band_of_its_spin_eV": 0.81, "distance_to_the_valence_top_of_the_other_spin_eV": 0.54}, "ground_state": {"method": "r²SCAN+U", "program": "dft", "energy_above_hull_meV_per_atom": 15, "magnetic_order": "ferrimagnetic", "kind_of_order_is_decided_in_this_method": false}, "notes_on_the_results": {"notes": ["Electrons, whose edge lies at the zone-boundary point k = (0, 0, 0.5): 1.52 mₑ along a, 8.68 along b and 1900 normal to the ab plane, with a harmonic mean of 3.87. Their density-of-states mass, that of one band with both spins which would hold as many carriers as all their valleys do, is 4.80 mₑ. At the edge's own wavevector, the next band of its spin lies 0.85 eV higher. Among the states within 0.1 eV of the edge, that vertical distance falls to about 0.59 eV. The other spin's edge lies at about the same level.", "The valence band comes within 0.02 eV of its top at the zone-boundary point k = (0, 0, 0.5) too.", "Holes, whose edge lies at Γ: 3.30 mₑ along b, 2900 at 16° from the normal to the ab plane and 5300 at 16° from a, with a harmonic mean of 9.87. Their band comes within 0.02 eV of that edge at the zone-boundary point k = (0, 0, 0.5), where the gap counts as direct. Their density-of-states mass, that of one band with both spins which would hold as many carriers as all their valleys do, is 7.48 mₑ. At the edge's own wavevector, the next band of its spin lies 0.86 eV lower. Among the states within 0.1 eV of the edge, that vertical distance falls to about 0.81 eV. The other spin's edge lies about 0.54 eV lower.", "The gap of these bands, 1.33 eV, is well under HSE06's, 2.85, but HSE06 can overstate the gaps of such compounds, so either may be the nearer.", "The remaining notes are on the crystal's structure and ground state.", "The magnetic order is undecided, since the lowest states are too close to rank with confidence.", "The gap depends on the order: in r²SCAN+U and on the same k-points, another state, with opposed spins and no net moment, has a gap that is 0.52 eV wider."], "on_the_method": {"known_error": "We have no test on magnets or on bands as narrow as its electrons' and holes', whose masses depend strongly on the functional and the U, and whose real carriers often hop as small polarons."}}, "run_times": {"this_property": ["r²SCAN+U single point with band energies, 6 runs (40 atoms, 96 k-points, spin-polarised): from 68 s (bands at 1 k-point) to 7.7 min (bands at 320 k-points) on 16 vCPUs (AMD EPYC), summing to 26 min.", "BoltzTraP2, band interpolation and Boltzmann transport (40 atoms, 3 bands, 395 irreducible k-points): 4 s on 4 vCPUs (AMD EPYC).", "Together these used 7.0 vCPU-hours."]}}